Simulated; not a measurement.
{"formula": "BaSe", "space_group": "Fm-3m", "property": "the optical frequencies, with the atoms that move in each", "method": {"name": "lattice dynamics at Γ, starting from the crystal as relaxed in B3LYP", "program": "our DFT code", "run_in": "B3LYP", "as_run": ["Our DFT code calculated the vibrations at Γ by perturbation theory in B3LYP, for the relaxed crystal."], "in_general": "The harmonic frequencies at the zone centre of the primitive cell are calculated in the ground state's own method and magnetic order, for a metal or an insulator. They leave out the longitudinal shift, anharmonicity and the rest of the zone, so they can't show that a crystal is stable. Against 15 or more crystals' measurements, r²SCAN's and HSE06's highest frequency was typically 2 or 3% off, more if soft. Our DFT code gives the force constants, or VASP the forces on displaced atoms, from which our own scripts take them. The scripts impose the crystal's symmetry and the acoustic sum rule, and find the modes."}, "notes": ["Our DFT code calculated the vibrations at Γ by perturbation theory in B3LYP, for the relaxed crystal."], "structure": {"cell": {"a": 6.734}, "sites": [["Ba", "4a", 0, 0, 0], ["Se", "4b", 0.5, 0.5, 0.5]], "relaxed_in": "B3LYP", "starting_structure": "a measured one from the Crystallography Open Database"}, "values": {"lowest_optical_vibration_at_Γ_in_cm⁻¹": 98, "highest_vibration_at_Γ_without_the_longitudinal_shift_in_cm⁻¹": 98}, "notes_on_the_results": {"notes": ["Optical vibrations at Γ in cm⁻¹: 98 (×3). Its kinetic energy is 63% Se and 37% Ba. In a polar crystal these are the transverse frequencies.", "Each element's frequency in cm⁻¹, if one of its atoms moved in every primitive cell, all in step, with the other atoms held, as a root mean square over sites and directions: Ba 59 and Se 78. The root mean square of all the frequencies at Γ, with the three acoustic ones as zero, is 69 cm⁻¹."]}, "run_times": {"this_calculation": ["Our DFT code, B3LYP DFPT Γ-point phonons with their ground state (2 atoms, 6×6×6 k-mesh): 43 s on 16 vCPUs (Intel Xeon)."]}}